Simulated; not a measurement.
{"formula": "Ti3RhAl2N", "space_group": "Fd-3m", "property": "optical response and colour of a metal", "method": {"name": "r²SCAN", "program": "dft", "known_error": "In our tests on 21 metals, its reflectance near 633 nm missed the measured one by 4 percentage points in the median, but by 19 to 28 in copper, TiN and AuAl₂, and in an earlier test by 38 in VN."}, "notes": ["The spectrum is that of independent particles, without local fields or spin–orbit coupling. The free electrons' damping isn't calculated, but taken as 0.1 eV. The transitions between bands are smeared by 0.1 eV, and their lifetimes, which would smooth peaks and dips, are left out.", "A reflectance is a flat surface's at normal incidence, and the colour is that of its mirror reflection in daylight. They and ε are means over polarisations. The film is free-standing and has that mean ε, and the sunlight is AM1.5G. The sphere is far smaller than the wavelength, and a value for a range is a mean over photon energy.", "The lowest plasmon is taken as the first energy at which ε₁ rises through zero with an ε₂ under 2, or under 5 if that zero is sharp. The strongest peak of energy loss can lie far higher. Over 8 eV ε₁ often grazes zero, so the plasmon can be many eV wide, and another zero could have counted. Its energy hasn't been tested against measurement."], "values": {"unscreened_plasma_energy_of_free_electrons_eV": 2.19, "lowest_plasmon_eV": 18.5, "interband_onset_eV": null, "reflectance_percent": {"450 nm": 46, "550 nm": 48, "633 nm": 55, "650 nm": 56}, "permittivity_at_633_nm": {"ε1": -3.4, "ε2": 17}, "interband_ε2": {"0.5 eV": 98, "0.75 eV": 56, "1 eV": 37, "1.25 eV": 27, "1.5 eV": 27, "2 eV": 16, "3 eV": 12, "5 eV": 10}, "plasmonic_quality_−ε1/ε2_at_633_nm": 0.21, "colour_CIELAB": {"L*": 75, "a*": 4, "b*": 4, "C*": 5}, "sunlight_absorbed_by_an_opaque_piece_percent": 43, "daylight_through_a_10_nm_film_percent": 31, "absorption_of_a_small_sphere_in_water_um2_per_um3": {"400 to 700 nm": 18, "700 to 1350 nm": 5.2}, "mean_interband_ε2_from_800_to_2500_nm": 43}, "structure": {"origin_choice": 2, "cell": {"a": 11.47}, "sites": [["Ti", "48f", 0.442, 0.125, 0.125], ["Rh", "16c", 0, 0, 0], ["Al", "32e", 0.2094, 0.2094, 0.2094], ["N", "16d", 0.5, 0.5, 0.5]], "relaxed_in": "r²SCAN", "starting_structure": "a guess, made by putting other elements into another crystal's structure, and relaxing or resizing it with learned potentials"}, "ground_state": {"method": "r²SCAN", "program": "dft", "energy_above_hull_meV_per_atom": 0, "magnetic_order": "none"}, "notes_on_the_results": {"notes": ["The mean ε₁ first rises through zero at 0.18 eV, but with an ε₂ of 219 that is too damped to count as a plasmon. The lowest zero that is sharp, or has little loss, is the plasmon at 18.50 eV.", "The mean ε₂ of the transitions between bands is already over 1 at 0.3 eV, the lowest energy that is looked at, so no onset is given. A clear window, in which it stays under 1 just above the plasmon, is looked for only where the plasmon lies under 5 eV.", "The absorption of a small sphere of it in water has no strong, clear peak between 0.5 and 5 eV, but rises to 43 μm² per μm³ by 5 eV. The sphere's plasmon needs ε₁ near −3.5 and a small ε₂."]}, "run_times": {"this_property": ["r²SCAN single point with independent-particle optics (28 atoms, 6×6×6 k-mesh, 328 bands, k·p interpolation between the k-points): 3.0 min on 4 vCPUs (Intel Xeon)."]}}